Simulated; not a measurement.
{"material": "amorphous La₀.₇Lu₀.₃O₁.₀₉N₀.₂₇ on 4H-SiC", "family": "amorphous insulators on GaN and silicon carbide", "design": {"channel": "4H-SiC", "host": "La", "guest": "Lu", "share": 0.3, "nitrogen": 0.2}, "what": "band alignment of amorphous La₀.₇Lu₀.₃O₁.₀₉N₀.₂₇ on 4H-SiC(0001)", "method": "The line-up is the mean of 10 stacks in r²SCAN, and the insulator's edges are the median of 6 vibrating cells in dielectric-dependent PBE0. All were quenched with the learned potential PET-MAD. The channel's edges are HSE06's, with spin–orbit coupling. The code is our DFT code, but for the channel's lattice and spin–orbit shift and the permittivity, which are VASP's. The interfaces are abrupt, with no interlayer. A stack has a gap if r²SCAN gives it over 0.3 eV at its one k-point. The others are averaged in, and the barriers are unsound if they are the majority. The optical permittivity is from r²SCAN in VASP.", "check_against_measurements": {"summary": "Barriers for holes were compared with 18 photoemission values from three groups, mostly of simple oxides on GaN. A change of insulator within one group's values was 0.63 eV off, against 1.03 eV for predicting no change, but among the metal oxides alone it was hardly better than predicting no change. Barriers for electrons failed the same check (1.6 eV off, no better than no change), and oxynitrides, the interface's own dipole and the other properties are unchecked.", "properties": {"barrier for holes": {"bar": "missed, with an error in a change of 0.63 eV, where 0.5 was allowed and predicting no change gives 1.03", "least_change_taken_as_resolved": "0.65 eV"}}, "failed": {"barrier for electrons": "an error in a change of 1.63 eV, against a bar of 0.50 and 1.60 for predicting no change"}}, "known_limit": "Against 12 measured cases on GaN and SiC, ten of this method's conduction edges were within about 0.8 eV, as often high as low. MgO's was about 3 eV too low, and that of an oxide of Al and Ti 1.5 eV too high. So a change in the barrier for electrons between insulators was no better than predicting none.", "caveats": ["By our own rule, a cell is partly crystallised if its cations' strongest Bragg peak is over half a perfect crystal's. Glassy ones have 0.15 to 0.4 of it, and some lie between.", "The hybrid's gaps of these glasses can miss those of real films by about 2 eV either way. Silica's is 9.9 eV against a measured 8.9 (Afanas'ev and Stesmans, 2000), and MgO's barriers on GaN are 2.3 eV for holes and 0.1 for electrons, against a measured 1.2 and 2.8 (Supardan and colleagues, 2019)."], "caution": "Some of these results are doubtful; see the notes after them.", "percent_of_stacks_with_a_gap": 100.0, "channel_gap_ev": 3.137, "values": {"electron_barrier_ev": -0.135, "hole_barrier_ev": 0.497, "insulator_gap_ev": 3.499, "density_g_cm3": 6.751, "optical_permittivity": 4.531}, "standard_errors_of_sampling": {"electron_barrier_ev": 0.181, "hole_barrier_ev": 0.169, "insulator_gap_ev": 0.072, "density_g_cm3": 0.069, "optical_permittivity": 0.05}, "partly_crystallised_but_counted_with_the_rest": {"stacks": "5 of 10", "cells_of_the_glass": "0 of 6"}, "definitions": "The barrier for holes is the channel's valence edge less the insulator's, and that for electrons is the insulator's conduction edge less the channel's. By our own rule, the glass's valence edge passes over one filled level for every 20 anions, which in oxides usually puts it 0.2 to 0.7 eV under the highest, and with nitrogen can put it further. Its conduction edge passes over up to as many empty levels that are spread over fewer than ten atoms.", "notes_on_the_results": {"caveats": ["Half or more of this design's stacks partly crystallised, so its mean barriers aren't those of a wholly amorphous insulator."]}, "run_times": ["r²SCAN and HSE06 on the channel's crystal in our DFT code (8 atoms): 8 s on 16 vCPUs (Intel Xeon).", "melt, quench and vibrations of the glass with PET-MAD, 6 runs (95 atoms): 1,279 to 1,989 s each on 4 vCPUs (AMD EPYC).", "r²SCAN relaxation of the glass in our DFT code, 6 runs (95 atoms): 435 to 1,860 s each on 16 vCPUs (Intel Xeon).", "levels of the glass in our DFT code, once with HSE06 and twice with dielectric-dependent PBE0, 6 runs (95 atoms): 845 to 1,136 s each on 16 vCPUs (Intel Xeon).", "melt and quench of the insulator on the channel with PET-MAD, 10 runs (264 atoms): 1,135 to 1,459 s each on 16 vCPUs (AMD EPYC).", "r²SCAN relaxation of the stack in our DFT code, 10 runs (360 atoms): 376 to 1,543 s each on 16 vCPUs (Intel Xeon)."]}